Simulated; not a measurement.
{"material": "amorphous SiO₂/largely crystalline HfO₂ with an oxide layer of 75% Mo and 25% La", "family": "dipole layers between amorphous silica and largely crystalline hafnia", "design": {"dopant": "Mo", "codopant": "La", "share": 25}, "added_cations_1e14_per_cm2": {"La": 1.81, "Mo": 5.44}, "method": "Learned potentials made this structure. NEP89 quenched the two films, and PET-MAD relaxed them, and then, with every mass set to 25 u, melted the middle of the stack at 5000 K, held it at 3200 K for 4.5 ps, cooled it to 1400 K in 9 ps and then to 100 K, and relaxed it. r²SCAN at 500 eV (PAW, Γ point, dipole correction) then relaxed it for up to 12 steps, towards 0.12 eV/Å. Atoms tagged 0 stayed where the potentials put them, and those tagged 2 moved as one body. The undoped stacks' and crystalline oxides' values were calculated beforehand in the DFT code, with the same PAW files. A threshold shift is the vacuum step of a blank, which is the same stack with a layer of HfO₂, less this stack's.", "check_against_measurements": "This method missed its check: for six elements, differences between mean shifts were 0.32 V off, where 0.25 was allowed and predicting no change gives 0.44. That supports a large change's direction, and not its size. The other quantities are unchecked. No measured shift was compared for Mo.", "limits": "There is no silicon channel, gate metal or fixed charge, and the layer was put at the interface by hand. The potentials have no explicit long-range electrostatics. PET-MAD's energies favour large dipoles more than r²SCAN's do, so it probably exaggerates differences between layers. The slab's free faces can set its gap. The melt's height is fixed by an assumed volume for each oxide, which the added thickness mostly repeats.", "note": "This is one small glass. Its step scatters from glass to glass by 0.6 to 1.2 V, depending on the layer, so only the mean of many is a prediction. A state's shares are as the DFT code divides it among the atoms, and another division would give other shares.", "zero_of_the_shifts": "The blank only adds HfO₂ to HfO₂, which should shift nothing, yet its vacuum step lies 0.26 ± 0.05 V from that of the stack with no layer, for an unknown cause. So the zero of these shifts is unsure by about that much, and those from the blank were mostly more negative than the measured ones.", "threshold_shift_of_all_cells_V": {"mean": -0.326, "standard_error": 0.084, "cells": 125, "mean_from_the_stack_with_no_layer": -0.053}, "r2SCAN": {"vacuum_step_hafnia_less_silica_eV": -1.855, "slab_gap_eV": 2.726, "highest_filled_state_shares": {"O": 0.95, "Si": 0.0, "Hf": 0.05, "La": 0.0, "Mo": 0.0}, "lowest_empty_state_shares": {"O": 0.39, "Si": 0.01, "Hf": 0.01, "La": 0.01, "Mo": 0.58}, "threshold_shift_V": 0.579, "largest_force_left_eV_per_angstrom": 0.107, "dopants": {"La": {"effective_coordination_number": 6.2, "oxygen_bond_angstrom": 2.465, "share_of_its_oxygens_on_Si": 0.07, "share_of_its_oxygens_on_Hf": 0.53}, "Mo": {"effective_coordination_number": 3.97, "oxygen_bond_angstrom": 1.789, "share_of_its_oxygens_on_Si": 0.08, "share_of_its_oxygens_on_Hf": 0.44}}, "Si_O_Si_bridges": 46, "oxygens_on_one_Si": 4, "O_O_bonds": 0}, "structure_from_the_learned_potentials": {"cell_angstrom": [10.5, 10.5, 31.0], "elements": "O O O O O O Si O Si Si Si O O O O O Si Si Si O O O O O O Si Si Si O O O Si O O O O Si O O O O Si O O O O Si Si O O Si Si O O Si O O O O O Si Si Si Si O O O Si O O O Si O O Hf O O Hf Hf Hf O O O Hf O O O O Hf O O O Hf O O Hf O O O O Hf O Hf O O Hf O O O O O O Hf Hf Hf O Hf Hf O O O Hf Hf O Hf O O O Hf O Hf O O O O O O O O Hf Hf O O Hf O La O O O O O O Mo Mo O O Mo O O Mo O O Mo O O Mo O La O O O O O", "tags": "01000110010010111010110110011101111010000110111101110000110000011010101022221112112112212212212122211122122221112211111112221112121121212122221111111111111111111111111111111", "positions_angstrom": [[2.609, 7.785, 8.473], [6.564, 5.061, 11.757], [5.663, 5.964, 8.69], [4.306, 8.141, 6.524], [8.296, 1.01, 6.361], [6.859, 7.688, 12.101], [9.088, 2.583, 11.258], [8.242, 5.737, 7.685], [5.286, 4.387, 8.624], [9.722, 4.813, 13.166], [10.488, 8.053, 6.638], [6.395, 3.799, 7.614], [3.331, 0.973, 12.589], [2.153, 3.563, 5.904], [5.29, 3.648, 10.043], [1.129, 9.861, 9.691], [3.862, 2.444, 13.12], [8.825, 5.439, 6.198], [1.264, 8.278, 9.294], [3.838, 4.085, 7.962], [4.733, 0.737, 10.485], [2.871, 3.588, 12.562], [0.274, 1.742, 6.194], [7.476, 2.594, 11.073], [2.993, 6.252, 12.0], [6.728, 1.001, 6.691], [0.624, 3.317, 6.439], [2.424, 7.779, 11.91], [7.803, 6.716, 9.973], [8.248, 7.831, 14.605], [6.477, 1.127, 8.319], [5.824, 0.15, 9.45], [9.722, 1.088, 10.965], [6.913, 9.832, 10.379], [5.337, 2.815, 12.553], [6.797, 8.0, 7.709], [0.785, 3.487, 9.567], [1.538, 8.068, 6.121], [9.853, 0.628, 8.389], [2.889, 5.972, 6.449], [6.051, 10.086, 6.268], [2.107, 4.865, 11.946], [1.314, 1.951, 9.723], [4.785, 4.361, 5.545], [3.927, 6.071, 17.5], [1.73, 4.514, 10.386], [4.174, 10.386, 11.763], [0.253, 0.718, 9.726], [9.567, 6.902, 5.9], [9.772, 3.572, 10.163], [6.833, 9.295, 11.926], [7.546, 6.329, 11.528], [9.976, 4.324, 5.869], [4.895, 9.647, 8.589], [7.15, 6.618, 8.502], [6.222, 2.207, 5.708], [8.915, 5.931, 12.272], [1.25, 7.622, 10.782], [7.487, 4.775, 5.435], [0.604, 3.731, 7.993], [3.409, 4.463, 6.428], [5.507, 8.925, 7.271], [6.265, 3.812, 5.994], [6.18, 3.529, 11.389], [9.398, 4.965, 14.718], [0.049, 7.833, 8.29], [8.551, 0.052, 15.541], [2.859, 7.511, 6.889], [0.785, 5.119, 12.833], [9.984, 9.557, 6.29], [5.483, 9.882, 12.595], [9.77, 0.587, 6.782], [8.898, 3.614, 23.55], [1.905, 8.865, 23.557], [7.148, 10.278, 24.036], [3.648, 1.219, 25.565], [3.643, 4.662, 21.909], [3.13, 1.916, 16.46], [5.653, 4.849, 17.786], [5.4, 2.366, 25.138], [2.001, 0.328, 15.486], [2.87, 8.408, 16.114], [3.653, 8.91, 25.516], [0.156, 0.78, 20.315], [3.801, 7.844, 20.586], [1.901, 6.143, 23.748], [7.151, 6.469, 25.56], [6.333, 6.682, 18.579], [7.15, 5.028, 24.034], [1.9, 3.615, 23.553], [0.175, 2.145, 21.781], [5.403, 3.612, 23.552], [3.649, 10.278, 24.039], [5.826, 4.537, 19.774], [8.9, 8.862, 23.554], [7.366, 5.988, 20.22], [0.151, 6.469, 25.562], [5.398, 0.891, 23.75], [7.15, 1.22, 25.56], [0.096, 4.718, 21.921], [1.977, 3.408, 21.448], [1.548, 4.605, 19.82], [8.899, 2.366, 25.136], [3.651, 3.66, 25.51], [9.145, 7.063, 20.552], [1.902, 7.614, 25.14], [1.9, 0.892, 23.749], [0.149, 1.22, 25.563], [3.652, 6.467, 25.561], [7.118, 10.088, 21.846], [1.417, 5.979, 16.211], [1.999, 8.264, 13.425], [0.15, 10.279, 24.038], [3.65, 5.028, 24.034], [8.746, 8.779, 21.448], [6.893, 7.571, 21.364], [5.334, 3.389, 21.394], [2.125, 8.74, 21.393], [7.238, 4.819, 21.897], [0.304, 6.46, 18.504], [6.328, 5.793, 15.914], [5.401, 7.615, 25.136], [1.9, 2.365, 25.138], [0.149, 8.911, 25.514], [5.332, 8.809, 21.44], [5.371, 1.917, 19.868], [8.917, 9.998, 19.918], [8.9, 0.89, 23.748], [3.594, 0.875, 19.94], [5.398, 8.863, 23.551], [7.177, 0.881, 20.045], [1.105, 7.07, 21.122], [5.401, 6.14, 23.746], [3.675, 10.09, 21.888], [7.147, 8.911, 25.51], [1.815, 1.948, 19.816], [7.15, 3.662, 25.512], [7.173, 2.3, 21.562], [0.147, 3.662, 25.509], [0.15, 5.03, 24.035], [8.901, 7.615, 25.139], [8.901, 6.142, 23.748], [0.143, 9.817, 21.861], [8.956, 3.343, 21.426], [8.081, 9.865, 12.811], [4.502, 8.381, 18.064], [7.37, 3.751, 17.436], [4.225, 3.545, 17.17], [3.905, 2.255, 14.71], [9.489, 2.306, 16.566], [0.094, 8.62, 15.631], [5.469, 9.861, 19.752], [1.692, 9.129, 15.067], [9.133, 9.558, 14.304], [6.349, 8.57, 16.598], [3.655, 0.629, 17.903], [7.737, 2.071, 16.728], [9.067, 4.729, 19.808], [6.854, 2.026, 15.285], [2.877, 5.043, 16.314], [1.854, 9.928, 19.858], [3.589, 5.176, 14.8], [7.366, 7.216, 16.094], [9.401, 3.26, 12.7], [7.169, 0.888, 17.968], [0.255, 5.855, 20.099], [8.644, 6.763, 17.164], [9.988, 4.624, 16.806], [3.391, 8.997, 11.406], [3.618, 2.205, 21.554], [9.023, 1.976, 19.845], [1.777, 3.424, 16.509], [0.124, 10.174, 13.676]]}, "structure_after_r2SCAN": {"cell_angstrom": [10.5, 10.5, 31.0], "elements": "O O O O O O Si O Si Si Si O O O O O Si Si Si O O O O O O Si Si Si O O O Si O O O O Si O O O O Si O O O O Si Si O O Si Si O O Si O O O O O Si Si Si Si O O O Si O O O Si O O Hf O O Hf Hf Hf O O O Hf O O O O Hf O O O Hf O O Hf O O O O Hf O Hf O O Hf O O O O O O Hf Hf Hf O Hf Hf O O O Hf Hf O Hf O O O Hf O Hf O O O O O O O O Hf Hf O O Hf O La O O O O O O Mo Mo O O Mo O O Mo O O Mo O O Mo O La O O O O O", "tags": "01000110010010111010110110011101111010000110111101110000110000011010101022221112112112212212212122211122122221112211111112221112121121212122221111111111111111111111111111111", "positions_angstrom": [[2.609, 7.785, 8.473], [6.627, 5.043, 11.746], [5.663, 5.964, 8.69], [4.306, 8.141, 6.524], [8.296, 1.01, 6.361], [6.889, 7.679, 12.116], [9.115, 2.586, 11.245], [8.242, 5.737, 7.685], [5.286, 4.387, 8.624], [9.76, 4.84, 13.108], [10.488, 8.053, 6.638], [6.395, 3.799, 7.614], [3.361, 0.962, 12.587], [2.153, 3.563, 5.904], [5.312, 3.646, 10.036], [1.144, 9.864, 9.67], [3.899, 2.451, 13.058], [8.825, 5.439, 6.198], [1.266, 8.28, 9.291], [3.838, 4.085, 7.962], [4.761, 0.746, 10.486], [2.912, 3.589, 12.49], [0.274, 1.742, 6.194], [7.509, 2.579, 11.036], [3.021, 6.273, 11.97], [6.728, 1.001, 6.691], [0.624, 3.317, 6.439], [2.452, 7.802, 11.893], [7.807, 6.732, 9.964], [8.374, 7.951, 14.724], [6.477, 1.127, 8.319], [5.834, 0.144, 9.445], [9.756, 1.093, 10.966], [6.918, 9.814, 10.372], [5.38, 2.792, 12.514], [6.797, 8.0, 7.709], [0.814, 3.488, 9.558], [1.538, 8.068, 6.121], [9.853, 0.628, 8.389], [2.889, 5.972, 6.449], [6.051, 10.086, 6.268], [2.15, 4.878, 11.896], [1.336, 1.95, 9.708], [4.785, 4.361, 5.545], [4.014, 6.216, 17.3], [1.77, 4.532, 10.339], [4.205, 10.38, 11.751], [0.271, 0.72, 9.715], [9.567, 6.902, 5.9], [9.806, 3.576, 10.159], [6.85, 9.282, 11.919], [7.577, 6.332, 11.516], [9.976, 4.324, 5.869], [4.895, 9.647, 8.589], [7.15, 6.618, 8.502], [6.222, 2.207, 5.708], [8.976, 5.964, 12.211], [1.256, 7.642, 10.787], [7.487, 4.775, 5.435], [0.604, 3.731, 7.993], [3.409, 4.463, 6.428], [5.507, 8.925, 7.271], [6.265, 3.812, 5.994], [6.223, 3.52, 11.364], [9.427, 5.041, 14.65], [0.049, 7.833, 8.29], [8.634, 0.245, 15.422], [2.859, 7.511, 6.889], [0.831, 5.104, 12.79], [9.984, 9.557, 6.29], [5.506, 9.87, 12.596], [9.77, 0.587, 6.782], [9.186, 3.764, 23.284], [2.193, 9.015, 23.291], [7.436, 10.429, 23.77], [3.936, 1.369, 25.298], [3.92, 4.834, 21.64], [3.193, 2.049, 16.387], [5.739, 4.978, 17.562], [5.688, 2.516, 24.872], [1.999, 0.504, 15.429], [2.925, 8.606, 16.027], [3.942, 9.06, 25.25], [0.439, 0.954, 20.05], [4.064, 8.012, 20.338], [2.19, 6.294, 23.482], [7.439, 6.62, 25.294], [6.491, 6.853, 18.264], [7.438, 5.179, 23.768], [2.189, 3.766, 23.287], [0.466, 2.305, 21.515], [5.691, 3.762, 23.285], [3.938, 10.428, 23.773], [6.058, 4.759, 19.537], [9.188, 9.013, 23.288], [7.667, 6.158, 19.864], [0.44, 6.62, 25.296], [5.687, 1.042, 23.484], [7.439, 1.37, 25.294], [0.386, 4.874, 21.655], [2.249, 3.581, 21.173], [1.826, 4.774, 19.544], [9.187, 2.517, 24.869], [3.94, 3.811, 25.244], [9.444, 7.211, 20.322], [2.19, 7.764, 24.874], [2.189, 1.043, 23.483], [0.438, 1.371, 25.296], [3.94, 6.618, 25.294], [7.394, 10.24, 21.592], [1.516, 6.136, 15.873], [2.044, 8.324, 13.399], [0.438, 10.43, 23.772], [3.939, 5.179, 23.768], [9.026, 8.941, 21.175], [7.172, 7.742, 20.987], [5.611, 3.575, 21.134], [2.392, 8.908, 21.149], [7.566, 5.016, 21.586], [0.68, 6.731, 18.287], [6.45, 6.007, 15.789], [5.689, 7.766, 24.87], [2.188, 2.516, 24.872], [0.438, 9.061, 25.247], [5.613, 8.956, 21.176], [5.642, 2.119, 19.622], [9.187, 10.165, 19.662], [9.188, 1.04, 23.482], [3.903, 1.036, 19.746], [5.687, 9.014, 23.285], [7.446, 1.056, 19.8], [1.41, 7.22, 20.922], [5.689, 6.291, 23.479], [3.954, 10.254, 21.637], [7.436, 9.062, 25.244], [2.104, 2.114, 19.544], [7.438, 3.813, 25.246], [7.453, 2.479, 21.308], [0.436, 3.812, 25.243], [0.438, 5.18, 23.769], [9.189, 7.766, 24.873], [9.189, 6.292, 23.482], [0.42, 9.977, 21.593], [9.239, 3.53, 21.151], [8.116, 9.86, 12.778], [4.552, 8.601, 17.855], [7.478, 3.902, 17.213], [4.321, 3.663, 17.053], [3.959, 2.315, 14.652], [9.62, 2.5, 16.313], [0.155, 8.814, 15.648], [5.697, 10.066, 19.535], [1.714, 9.301, 14.989], [9.186, 9.644, 14.265], [6.492, 8.822, 16.555], [3.871, 0.713, 17.708], [7.876, 2.244, 16.474], [9.385, 4.898, 19.492], [6.97, 2.177, 15.046], [2.951, 5.191, 16.136], [2.138, 10.08, 19.612], [3.756, 5.201, 14.662], [7.471, 7.376, 16.239], [9.412, 3.283, 12.679], [7.381, 1.068, 17.754], [0.561, 6.053, 19.843], [8.796, 6.855, 17.27], [10.13, 4.784, 16.695], [3.431, 8.998, 11.364], [3.893, 2.378, 21.323], [9.302, 2.151, 19.596], [1.861, 3.604, 16.423], [0.192, 10.199, 13.583]]}, "run_times": ["melt and quench of 2 cells with the learned potential PET-MAD, 64 runs (173 atoms): 2,351 to 5,609 s each on 4 vCPUs (AMD EPYC, Intel Xeon).", "r²SCAN relaxation, 127 runs (173 atoms): 161 to 933 s each on 16 vCPUs (AMD EPYC, Intel Xeon).", "HSE06 single point, 4 runs (173 atoms): 524 to 1,061 s each on 16 vCPUs (AMD EPYC, Intel Xeon)."]}